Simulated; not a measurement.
{"formula": "Pt2ZnAl", "space_group": "P4/mmm", "property": "electric field gradients and quadrupole couplings", "method": {"name": "r²SCAN", "program": "dft", "known_error": "These runs use's own PAW data, which differ from the ground state's."}, "notes": ["The gradients are for atoms at rest. Vzz is the tensor's principal value of largest size. A coupling is the size of eQVzz/h, for the isotope's tabulated quadrupole moment Q (Stone, IAEA, INDC(NDS)-0833, 2021).", "Spin–orbit coupling is left out, which can move the gradients at and beside Pt. In our tests it moved some heavy elements' by next to nothing, and Bi's in Bi₂Se₃ by over half.", "We haven't compared a gradient at Pt with measurement, so the known error doesn't cover it."], "caution": "Some of these results are doubtful; see the notes after them.", "values": {"sites": {"Pt": {"Vzz_1e21_V_per_m2": 14.4, "asymmetry": 0.18, "Vzz_axis": "along c"}, "Zn": {"Vzz_1e21_V_per_m2": -2.53, "asymmetry": 0.0, "isotope": "67Zn", "quadrupole_coupling_size_MHz": 7.45, "highest_NQR_line_MHz": 2.24}, "Al": {"Vzz_1e21_V_per_m2": -0.83, "asymmetry": 0.0, "isotope": "27Al", "quadrupole_coupling_size_MHz": 2.96, "highest_NQR_line_MHz": 0.887}}}, "structure": {"cell": {"a": 4.004, "c": 3.548}, "sites": [["Pt", "2e", 0, 0.5, 0.5], ["Zn", "1a", 0, 0, 0], ["Al", "1c", 0.5, 0.5, 0]], "relaxed_in": "r²SCAN", "starting_structure": "a calculated one from the Alexandria database"}, "ground_state": {"method": "r²SCAN", "program": "dft", "energy_above_hull_meV_per_atom": 40, "magnetic_order": "none"}, "notes_on_the_results": {"notes": ["By Löwdin's projections in the DFT code, Pt's d orbitals hold 9.14 electrons, and dxy + dx²−y² − (dxz + dyz)/2 − dz² is −0.06, with z along the axis of Vzz. These counts move charge from anions to cations, so they compare only between sites with like neighbours, and to about 0.03 electron. A positive imbalance makes Vzz more positive, but uneven p orbitals, which aren't counted, often outweigh it.", "The gradient at Pt is what is left of large parts that cancel.", "At Zn and Al, a coarser mesh of k-points may change the gradient by up to a quarter, or by 0.04 × 10²¹ V/m² where it is small.", "The remaining notes are on the crystal's structure and ground state.", "Another structure of this formula, one from Alexandria in space group P4/mmm too but with its atoms arranged differently, lies 24 meV per atom below the crystal."]}, "run_times": {"this_property": ["r²SCAN single point with electric field gradients (4 atoms, 17,248 k-points): 68 s on 4 vCPUs (Intel Xeon).", "r²SCAN single point with electric field gradients on a coarser k-mesh as a check (4 atoms, 6,400 k-points): 47 s on 4 vCPUs (Intel Xeon).", "r²SCAN single point (4 atoms, 3,718 k-points): 22 s on 4 vCPUs (Intel Xeon).", "Together these used 9.1 vCPU-minutes."]}}